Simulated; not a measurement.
{"formula": "Y6BiAs2P3", "space_group": "C2/m", "property": "plasma frequency and Fermi velocity", "method": {"name": "r²SCAN", "program": "The DFT code and BoltzTraP2 26.3.1", "known_error": "In our tests on 28 metals, its plasma frequencies missed the measured ones by 13% in the median and were mostly too high, most of all in the magnets Fe and FeSn, at 1.7 and 2.6 times the measured."}, "notes": ["BoltzTraP2 interpolated the bands from 4521 irreducible k-points. The sums over the Fermi surface are at 300 K, without spin–orbit coupling. The plasma frequency is Drude's, unscreened. All electrons are taken to have one mean free path λ, which isn't calculated. Correlations that make electrons heavier are left out."], "structure": {"cell": {"a": 18.01, "b": 4.105, "c": 8.292, "beta": 103.45}, "sites": [["Y", "4i", 0.167, 0, 0.5864], ["Y", "4i", 0.1744, 0, 0.0846], ["Y", "4i", 0.4989, 0, 0.2699], ["Bi", "2a", 0, 0, 0], ["As", "4i", 0.3329, 0, 0.6653], ["P", "2c", 0, 0, 0.5], ["P", "4i", 0.334, 0, 0.1684]], "relaxed_in": "r²SCAN", "starting_structure": "a calculated one from the Alexandria database"}, "values": {"plasma_frequency_eV": 1.81, "rms_fermi_velocity_1e5_m_per_s": 5.49, "resistivity_times_mean_free_path_1e-16_ohm_m2": 86.3, "lowest_plasma_frequency_eV": 1.74, "highest_plasma_frequency_eV": 1.94, "resistivity_times_mean_free_path_along_best_axis_1e-16_ohm_m2": 77.5, "resistivity_times_mean_free_path_along_worst_axis_1e-16_ohm_m2": 93.3}, "ground_state": {"method": "r²SCAN", "program": "dft", "energy_above_hull_meV_per_atom": 39, "magnetic_order": "none"}, "notes_on_the_results": {"notes": ["The plasma frequency is 1.94 eV at 2° from the normal to the bc plane and 1.74 across that direction, with a root mean square of 1.81. On their own k-mesh, these sums have 0.10 states per eV and atom at the Fermi level.", "The resistivity times λ is 77.5 × 10⁻¹⁶ Ω m² at 3° from the normal to the bc plane, 89.6 along b and 93.3 at 3° from c, with a harmonic mean of 86.3."]}, "run_times": {"this_property": ["r²SCAN single point with band energies, 11 runs (12 atoms, 160 k-points): from 13 s (bands at 85 k-points) to 73 s (bands at 1,507 k-points) on 16 vCPUs, summing to 6.4 min.", "BoltzTraP2, band interpolation and Boltzmann transport, 4 runs (12 atoms, 5 bands): from 3 s (85 irreducible k-points) to 9 s (1,453 irreducible k-points) on 4 vCPUs (AMD EPYC), summing to 18 s.", "BoltzTraP2, band interpolation and Boltzmann transport (12 atoms, 5 bands, 4,521 irreducible k-points): 53 s on 32 vCPUs (AMD EPYC).", "Together these used 2.2 vCPU-hours."]}}